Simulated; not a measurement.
{"formula": "SmCrO3", "space_group": "Pnma", "property": "the elastic constants, and the bulk, shear and Young's moduli, in a hybrid", "method": {"name": "small strains in a hybrid, starting from the crystal as relaxed in r²SCAN0", "program": "dft", "run_in": "r²SCAN0", "as_run": ["The DFT code strained the relaxed crystal in r²SCAN0. Its stresses aren't corrected for its coarse k-mesh, since we make no such correction for a magnetic insulator."], "in_general": "The crystal is strained slightly along each independent direction, in the hybrid that relaxed it and its own magnetic order. Each cell's atoms are relaxed on a coarse k-mesh, and r²SCAN's change of stress on a fine one corrects for that, except in a magnetic or correlated insulator, or where a strain nearly closes r²SCAN's gap. The moduli are Hill's means at 0 K. The DFT code relaxes the crystal and each strained cell's atoms, and gives the stresses. Our own scripts combine them and fit the constants.", "caveats": ["Our PAW files hold the 4f electrons of Sm in the core, as those of a trivalent ion, so its 4f moments and levels are left out unless a method treats that shell by name."]}, "notes": ["The DFT code strained the relaxed crystal in r²SCAN0. Its stresses aren't corrected for its coarse k-mesh, since we make no such correction for a magnetic insulator."], "values": {"bulk_modulus_in_GPa": 214, "shear_modulus_in_GPa": 112, "Young's_modulus_in_GPa": 286}, "structure": {"cell": {"a": 5.496, "b": 7.611, "c": 5.33}, "sites": [["Sm", "4c", 0.0546, 0.25, 0.4866], ["Cr", "4a", 0, 0, 0], ["O", "4c", 0.4757, 0.25, 0.5887], ["O", "8d", 0.2059, 0.5467, 0.704]], "relaxed_in": "r²SCAN0", "starting_structure": "a calculated one from the Materials Project"}, "notes_on_the_results": {"notes": ["Elastic constants in GPa (atoms relaxed under strains of about 1%, x along a and y in the plane of a and b): C₁₁ = 311, C₁₂ = 127, C₁₃ = 174, C₂₂ = 391, C₂₃ = 139, C₃₃ = 351, C₄₄ = 109, C₅₅ = 129, C₆₆ = 129.", "A polycrystal, by Hill's mean: bulk modulus 214 GPa, shear modulus 112 GPa, Young's modulus 286 GPa, Poisson's ratio 0.28."]}, "run_times": {"this_calculation": ["r²SCAN0 relaxation in a fixed cell for the elastic constants, 7 runs (20 atoms, 24 k-points, spin-polarised): from 6.6 min (5 steps) to 21 min (6 steps) on 16 vCPUs, summing to 92 min."]}}